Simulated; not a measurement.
{"formula": "Ba2YFeO5", "space_group": "Cmc2_1", "property": "altermagnetism and spin splitting", "method": {"name": "r²SCAN+U (U = 2.5 eV on Fe)", "program": "dft", "known_error": "Its classing of a given order agreed with a second analysis for all 137 antiferromagnets in our tests, so it is as sure as the calculated order and structure."}, "notes": ["The remaining notes are on the crystal's structure and ground state.", "In our tests on oxides, the gap in r²SCAN with a U missed measured ones by 0.5 eV on average, and was about as often too wide as too narrow.", "r²SCAN+U can choose the wrong magnetic order, or give one to a crystal that really has none."], "caution": "The crystal's structure or ground state is in some doubt; see the notes after the results.", "values": {"is_altermagnet": false, "largest_spin_moment_within_a_sphere_μB": 3.66, "best_other_order_less_best_altermagnet_meV_per_magnetic_atom": -82}, "structure": {"cell": {"a": 3.527, "b": 14.986, "c": 11.297}, "sites": [["Ba", "4a", 0, 0.1068, 0], ["Ba", "4a", 0, 0.1372, 0.3504], ["Y", "4a", 0, 0.2043, 0.6448], ["Fe", "4a", 0, 0.4525, 0.2395], ["O", "4a", 0, 0.0407, 0.6681], ["O", "4a", 0, 0.2895, 0.0196], ["O", "4a", 0, 0.327, 0.277], ["O", "4a", 0, 0.3463, 0.6701], ["O", "4a", 0, 0.4956, 0.8864]], "relaxed_in": "r²SCAN+U (U = 2.5 eV on Fe)", "starting_structure": "a calculated one from the Alexandria database"}, "ground_state": {"method": "r²SCAN+U", "program": "dft", "energy_above_hull_meV_per_atom": 74, "magnetic_order": "antiferromagnetic"}, "notes_on_the_results": {"notes": ["In the calculated order, spins are opposed in all of the Fe–Fe pairs at 3.53 Å. The real crystal's pattern can be another.", "It isn't an altermagnet, since a translation takes one spin's atoms to the other's, which makes the two spins' bands the same at every k-point. Of the orders that were searched, the best altermagnet lies 82 meV per Fe higher. That compares the best order of each sort on the structure and k-points of the search's rougher runs, and so leaves out what each gains by relaxing.", "The remaining notes are on the crystal's structure and ground state.", "The crystal lies 74 meV per atom above another structure of this formula, one from the Materials Project in space group P2_1/c."]}}